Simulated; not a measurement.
{"formula": "MnGe4Se5", "space_group": "I4", "property": "relaxed structure and formation energy", "method": {"name": "r²SCAN", "program": "dft", "known_error": "On compounds other than oxides and halides in our tests, it missed measured formation enthalpies by 0.06 eV per atom and volumes by 1.6% on average. Its competing phases and elements may have used any of our builds. Put on one zero, their energies agreed within 0.13 meV per atom in nine of ten, but about one magnetic run in fifty ended in another state."}, "notes": ["A learned potential took the relaxation's first steps, and DFT finished it. No distortion of lower symmetry was looked for, except any that an order of spins or orbitals brings, so the crystal may be unstable against one.", "The hull is built from a list of measured and predicted phases of these elements, in the same method. Most of those were relaxed by a learned potential and then loosely by DFT, which in a few left the potential's cell as it was.", "In our tests the cohesive energies of 22 transition metals missed by 0.4 eV per atom on average, and a compound carries its elements' errors in proportion.", "A label such as Se1 counts that element's sites, in the structure's order.", "Our list of phases has no other structure of this formula, so none was compared.", "Its gap is called direct or indirect in the zone of the magnetic cell, which is twice as large as the crystal's primitive cell and folds its bands.", "r²SCAN can choose the wrong magnetic order, or give one to a crystal that really has none."], "caution": "Some of these results are doubtful; see the notes after them.", "structure": {"cell": {"a": 8.882, "c": 5.713}, "sites": [["Mn", "2a", 0, 0, 0], ["Ge", "8c", 0.1099, 0.2924, 0.4809], ["Se", "2a", 0, 0, 0.5217], ["Se", "8c", 0.1002, 0.2871, 0.0315]], "relaxed_in": "r²SCAN", "before_relaxation": {"source": "a calculated one from the Alexandria database", "space_group": "I4", "cell": {"a": 8.883, "c": 5.687}, "sites": [["Mn", "2a", 0, 0, 0], ["Ge", "8c", 0.1045, 0.2965, 0.4904], ["Se", "2a", 0, 0, 0.5207], ["Se", "8c", 0.0972, 0.2891, 0.0257]]}}, "values": {"formation_energy_eV_per_atom": -0.292, "energy_above_hull_meV_per_atom": 87, "cohesive_energy_eV_per_atom": 3.43, "band_gap_eV": 0.84, "gap_is_direct": false, "least_direct_gap_eV": 0.94, "density_g_per_cm3": 5.45, "volume_Å3_per_atom": 22.54, "magnetic_order": "antiferromagnetic", "kind_of_order_is_decided_in_this_method": true, "net_moment_μB_per_formula_unit": 0.0, "dimensions_of_bonding": 3, "is_polar": true, "nearest_neighbours_Å": {"Ge–Se": 2.57, "Mn–Se": 2.71}, "neighbours": {"Mn": "6 Se (4 at 2.71, 1 at 2.73 and 1 at 2.98 Å) [MnSe₆ octahedron, uneven bonds, angles 86 to 94°]", "Ge": "6 Se at 2.57 to 3.15 Å [GeSe₆ octahedron, uneven bonds, angles 83 to 98°]", "Se1": "2 Mn at 2.73 and 2.98 Å and 4 Ge at 2.78 Å", "Se2": "5 Ge at 2.57 to 3.15 Å and 1 Mn at 2.71 Å"}, "shortest_distances_of_other_pairs_Å": {"Ge–Ge": 3.86, "Mn–Ge": 3.9}, "lowest_mixture_of_other_formulas": [{"formula": "GeSe2", "space_group": "P2_1/c", "share_of_atoms": 0.6, "formation_energy_eV_per_atom": -0.317, "structure_is_from": "the Materials Project"}, {"formula": "MnSe", "space_group": "F-43m", "share_of_atoms": 0.2, "formation_energy_eV_per_atom": -0.94, "structure_is_from": "the Materials Project"}, {"formula": "Ge", "share_of_atoms": 0.2}], "energy_above_that_mixture_meV_per_atom": 87}, "notes_on_the_results": {"notes": ["Through its 6 Se, Mn shares edges with 12 Ge, and corners with 2 Mn (Mn–Se–Mn 180°) and 4 Ge. Through its 6 Se, Ge shares edges with 3 Mn and 9 Ge, and corners with 1 Mn and 5 Ge (Ge–Se–Ge 168 to 176°).", "The formation energy is relative to antiferromagnetic δ-Mn (lower in r²SCAN than its usual form), diamond Ge and trigonal Se.", "The MnSe in the mixture lies 40 meV per atom below its usual form, which is in space group Fm-3m (COD 1541251).", "Without a U, the gap in r²SCAN of a compound with moments on an open d shell can be several times too narrow."]}, "run_times": {"relaxation_and_ground_state": ["The learned potential PET-OMat, first guess at the structure, which DFT may not use (10 atoms): 12 s on 4 vCPUs (AMD EPYC).", "r²SCAN single point, 5 runs (spin-polarised): from 10 s (10 atoms, 32 k-points, light settings) to 26 s (10 atoms, 180 k-points) on 4 vCPUs (AMD EPYC), summing to 80 s.", "r²SCAN single point, 3 runs (spin-polarised): from 11 s (20 atoms, 16 k-points, light settings) to 85 s (20 atoms, 128 k-points) on 16 vCPUs (AMD EPYC), summing to 1.8 min.", "r²SCAN relaxation (10 atoms, 45 k-points, spin-polarised, 8 steps): 28 s on 4 vCPUs (AMD EPYC).", "r²SCAN single point with band energies, 3 runs (20 atoms, 128 k-points, spin-polarised): from 1.7 min (bands at 90 k-points) to 2.7 min (bands at 185 k-points) on 16 vCPUs (AMD EPYC), summing to 6.1 min.", "Together these used 2.2 vCPU-hours."]}}